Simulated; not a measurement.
{"formula": "Li8Sb2Se", "space_group": "Immm", "property": "Bader charges", "method": {"name": "r²SCAN, with Bader's analysis of the density", "program": "our DFT code", "known_error": "In our tests on over 100 crystals, our DFT code's and VASP's mean charges of an element differed by 0.01 e in the median, and by about 0.3 e at most, in perchlorates, where our DFT code's match a calculation with all the electrons."}, "notes": ["A Bader charge is not an oxidation state: in a salt it's usually smaller, and in an alloy it also counts how the atoms share the space.", "Our own script averages the atoms' charges, and gives any maximum of the density on a bond between two like atoms of a non-metal or metalloid to those atoms.", "The values leave out spin–orbit coupling.", "The remaining notes are on the crystal's structure and ground state.", "With spin–orbit coupling a gap in r²SCAN is usually too narrow, so it needn't be nearer the real one than the gap without."], "caution": "The crystal's structure or ground state is in some doubt; see the notes after the results.", "values": {"mean_charges_e": {"Li": 0.87, "Sb": -2.54, "Se": -1.85}, "mean_basin_volumes_Å3": {"Li": 4.0, "Sb": 60.1, "Se": 48.2}}, "structure": {"cell": {"a": 4.636, "b": 6.142, "c": 14.067}, "sites": [["Li", "4g", 0, 0.2561, 0], ["Li", "4i", 0, 0, 0.2011], ["Li", "8l", 0, 0.2477, 0.3569], ["Sb", "4j", 0.5, 0, 0.3265], ["Se", "2b", 0, 0.5, 0.5]], "relaxed_in": "r²SCAN", "starting_structure": "a calculated one from the Alexandria database"}, "ground_state": {"method": "r²SCAN", "program": "our DFT code", "energy_above_hull_meV_per_atom": 37, "magnetic_order": "none"}, "notes_on_the_results": {"notes": ["The remaining notes are on the crystal's structure and ground state.", "Without spin–orbit coupling, a narrow gap in r²SCAN of a compound of Sb, Te, Hg or Tl can be too wide as well as too narrow."]}, "run_times": {"this_property": ["Our DFT code, r²SCAN single point with Bader charges (11 atoms, 200 k-points): 20 s on 4 vCPUs (Intel Xeon)."]}}